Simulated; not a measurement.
{"formula": "Ba3NF3", "space_group": "P2_1/m", "property": "Seebeck coefficient against doping and temperature", "of": {"carriers": "holes"}, "method": {"name": "Boltzmann equation at a constant relaxation time, on HSE06's bands with spin–orbit coupling, as our own script fitted them to its levels and r²SCAN's", "program": "The DFT code and BoltzTraP2 26.3.1", "known_error": "In our only tests with gaps over 1 eV in r²SCAN, on three oxides and TiCoSb, whose gaps reach 2.2 eV, it fell short of all 14 measured coefficients, typically by a third. Our checks add no k-points between the lines that a note describes, so a value can occasionally be off by several times what they show, above all where many bands cross near an edge, as in a supercell."}, "notes": ["Each mass is that of one parabolic band with as many holes and the same conductivity or Seebeck coefficient.", "While one sign of carrier conducts, the coefficient depends on how the relaxation time changes with energy, and not on its length. The second set of values has scattering in proportion to the density of states, which in doped crystals missed measurements by more, nearly always falling short, and sometimes had the wrong sign.", "Doping only moves the Fermi level in the static crystal's bands, which is crude at 10²¹ per cm³. Phonon drag and polarons are left out, and whether the crystal can be so doped or so heated isn't calculated.", "The remaining notes are on the crystal's structure and ground state.", "The gap in r²SCAN is typically 20 to 30% too narrow, by our tests."], "caution": "Some of these results are doubtful; see the notes after them.", "structure": {"cell": {"a": 7.602, "b": 4.052, "c": 10.602, "beta": 102.14}, "sites": [["Ba", "2e", 0.0831, 0.25, 0.3677], ["Ba", "2e", 0.2247, 0.25, 0.9244], ["Ba", "2e", 0.5933, 0.25, 0.3453], ["N", "2e", 0.1675, 0.25, 0.657], ["F", "2e", 0.0103, 0.25, 0.108], ["F", "2e", 0.5544, 0.25, 0.0977], ["F", "2e", 0.6478, 0.25, 0.6053]], "relaxed_in": "r²SCAN", "starting_structure": "a calculated one from the Alexandria database"}, "values": {"net_doping_per_cm3": [1e+18, 1e+19, 1e+20, 1e+21], "seebeck_coefficient_microvolt_per_K": {"300 K": [722, 523, 326, 135], "600 K": [777, 579, 380, 182], "900 K": [803, 605, 406, 206]}, "seebeck_coefficient_with_scattering_by_density_of_states_microvolt_per_K": {"300 K": [718, 520, 323, 152], "600 K": [794, 595, 397, 200], "900 K": [809, 611, 412, 209]}, "seebeck_coefficient_by_axis_microvolt_per_K": {"best conducting": {"300 K": [734, 535, 338, 145], "600 K": [783, 585, 386, 185], "900 K": [804, 605, 406, 204]}, "second": {"300 K": [653, 455, 254, 35], "600 K": [713, 514, 316, 126], "900 K": [796, 598, 402, 226]}, "third": {"300 K": [null, null, null, null], "600 K": [null, null, null, null], "900 K": [null, null, null, null]}}, "conductivity_over_relaxation_time_1e18_per_ohm_m_s": {"300 K": [0.0064, 0.064, 0.63, 5.6], "600 K": [0.0053, 0.053, 0.52, 4.9], "900 K": [0.0046, 0.046, 0.46, 4.3]}, "conductivity_over_relaxation_time_by_axis_1e18_per_ohm_m_s": {"best conducting": {"300 K": [0.016, 0.16, 1.6, 15], "600 K": [0.014, 0.14, 1.4, 14], "900 K": [0.013, 0.13, 1.3, 12]}, "second": {"300 K": [0.0028, 0.028, 0.27, 1.5], "600 K": [0.0013, 0.013, 0.12, 0.87], "900 K": [0.00094, 0.0094, 0.092, 0.79]}, "third": {"300 K": [null, null, null, null], "600 K": [null, null, null, null], "900 K": [null, null, null, null]}}, "fermi_level_below_the_valence_band_top_eV": {"300 K": [-0.17, -0.11, -0.05, 0.03], "600 K": [-0.37, -0.25, -0.13, 0.0], "900 K": [-0.59, -0.42, -0.24, -0.04]}, "conductivity_mass_in_electron_masses": {"300 K": [4.4, 4.4, 4.5, 5.1], "600 K": [5.4, 5.4, 5.4, 5.7], "900 K": [6.1, 6.2, 6.2, 6.5]}, "seebeck_mass_in_electron_masses": {"300 K": [5.9, 5.9, 5.8, 5.3], "600 K": [4.5, 4.5, 4.5, 4.1], "900 K": [3.7, 3.7, 3.6, 3.4]}, "highest_power_factor_over_relaxation_time_1e10_W_per_m_K2_s": {"300 K": 11, "600 K": 16, "900 K": 18}, "doping_at_that_power_factor_per_cm3": {"300 K": 6e+20, "600 K": 1e+21, "900 K": 1e+21}, "seebeck_coefficient_at_that_power_factor_microvolt_per_K": {"300 K": 174, "600 K": 185, "900 K": 206}, "gap_of_these_bands_eV": 2.27}, "ground_state": {"method": "r²SCAN", "program": "dft", "energy_above_hull_meV_per_atom": 41, "magnetic_order": "none"}, "notes_on_the_results": {"notes": ["The bands are r²SCAN's, corrected by a fit to HSE06's own levels at 38 k-points. Near the edges the fit misses a point that is left out of it by about 3 meV, on average.", "The bands have a gap of 2.27 eV, against a gap of 1.55 eV in r²SCAN with spin–orbit coupling.", "Within 0.3 eV of their top, the valence bands have maxima at the zone-boundary point k = (0, 0.5, 0.5) (one valley, shared by 2 bands), at a point near k = (0.48, 0.39, 0.11) (2 valleys, 0.26 eV lower) and at the zone-boundary point k = (0.5, 0.5, 0) (one valley, 0.28 eV lower). Here k is in the reciprocal axes of the conventional cell. Valleys with a barrier of under 15 meV between them count as one. Where two bands cross, the interpolation can make the crossing look like a valley.", "The sums count the calculated bands' states within 1.2 eV of the band edges, with BoltzTraP2's limit on the Fermi function's argument (fd._FD_XMAX) set to 60. For the second set, our script finds the mean squared velocity at each energy in bins of 0.005 meV, on up to eight randomly shifted k-meshes.", "BoltzTraP2 interpolated the bands from 471 k-points that symmetry leaves distinct, and misses further points near the edges by about 1 meV. The crystal's lattice planes lie up to 10.4 Å apart, so each k-point near a band edge was put on a line of 12 across the zone, at right angles to those planes. As a check, the sums were repeated with lines of half as many, and with a Fourier series that is smoother from one line to the next, each time with other random shifts. That changes the given tables of Seebeck coefficients and conductivities by 3% or less, with a coefficient's size taken as at least 86 μV/K and at most 500. The values along an axis are null wherever it conducts under 2% as well as the best, since the fit's errors of a few meV can exceed the bands' own dispersion along it.", "The values without an axis are for grains of all orientations side by side. In so low a symmetry the axes are the conductivity's principal ones, which are found anew at each doping and temperature. It can conduct under 5% as well along the third as it does at best, so the coefficient there is of little use.", "The highest power factor is sought among the dopings of 10¹⁷ to 10²¹ per cm³ that give the coefficient the carriers' own sign, and leave the Fermi level within 0.5 eV of the gap. At 900 K it is still rising at one of those limits."]}, "run_times": {"this_property": ["r²SCAN+SOC single point with band energies, 7 runs (14 atoms, 30 k-points): from 6 s (bands at 5 k-points) to 67 s (bands at 100 k-points) on 16 vCPUs, summing to 4.1 min.", "Gaussian-process model of a hybrid's correction to the bands, 3 runs: 2 to 3 s each on 4 vCPUs (AMD EPYC), summing to 7 s.", "HSE06+SOC single point with band energies, 2 runs (14 atoms, 12 k-points, light settings): 70 s (bands at 14 k-points) and 3.2 min (bands at 18 k-points) on 16 vCPUs.", "r²SCAN+SOC single point with band energies, 2 runs (14 atoms, 30 k-points, bands at 108 k-points): 80 to 86 s each on 16 vCPUs (Intel Xeon).", "BoltzTraP2, band interpolation and Boltzmann transport, 3 runs (14 atoms, 10 bands): from 16 s (306 irreducible k-points) to 23 s (471 irreducible k-points) on 4 vCPUs (AMD EPYC), summing to 55 s.", "BoltzTraP2, band interpolation and search for valleys (14 atoms, 10 bands, 261 irreducible k-points): 3 s on 4 vCPUs (AMD EPYC).", "Together these used 3.1 vCPU-hours."]}}